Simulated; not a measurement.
{"formula": "NaNpMo2O8", "space_group": "I-4", "property": "refractive index and optical absorption", "method": {"name": "r²SCAN by independent particles, moved to HSE06's gap, without excitons, local fields, phonons or spin–orbit coupling", "program": "dft", "known_error": "We have no test on magnets, and in our tests on 54 other crystals with direct gaps over 1.2 eV, it missed the refractive index measured below the gap by 3% on average."}, "notes": ["Spin–orbit coupling, which is left out, splits a partly filled f shell, and may change the gap and this spectrum markedly.", "The onsets share the error of HSE06's gap. We have no test on such magnets, and in our tests on four magnetic dioxides of actinides HSE06 missed the measured gap by 0.3 eV on average.", "The remaining notes are on the crystal's structure and ground state.", "A partly filled 5f shell has several states in r²SCAN, and a calculation can end in one that is up to 0.1 eV per atom above the lowest, with another gap and another ranking of the magnetic orders.", "The ground state's moments on neptunium are the spins alone, without the orbital moments that spin–orbit coupling brings. The real moments on neptunium, and their order, may be quite different, or they may vanish.", "r²SCAN puts the filled 5f levels of neptunium too high and the empty ones too low, so the real gap may be much wider than r²SCAN's, as it was by 1.5 to 2 eV in our tests of three dioxides.", "With spin–orbit coupling a gap in r²SCAN is usually too narrow, so it needn't be nearer the real one than the gap without.", "r²SCAN can choose the wrong magnetic order, or give one to a crystal that really has none."], "caution": "Some of these results are doubtful; see the notes after them.", "values": {"refractive_index_at_long_wavelengths": 2.35, "electronic_permittivity": 5.5, "refractive_index_at_589_nm": 2.56, "refractive_index_at_589_nm_by_polarisation": {"across c": 2.52, "along c": 2.7}, "birefringence_at_long_wavelengths": 0.134, "birefringence_at_589_nm": 1.015, "abbe_number": null, "onset_of_direct_absorption_at_1_per_μm_eV": 1.73, "onset_above_band_gap_eV": 0.04, "onset_of_direct_absorption_at_10_per_μm_eV": 1.91, "direct_absorption_at_589_nm_per_μm": 23, "efficiency_of_an_ideal_solar_cell_0.5_μm_thick_by_direct_absorption_percent": 27.1}, "structure": {"cell": {"a": 5.28, "c": 11.451}, "sites": [["Na", "2a", 0, 0, 0], ["Np", "2c", 0, 0.5, 0.25], ["Mo", "2b", 0, 0, 0.5], ["Mo", "2d", 0, 0.5, 0.75], ["O", "8g", 0.1446, 0.2384, 0.4126], ["O", "8g", 0.155, 0.7412, 0.832]], "relaxed_in": "r²SCAN", "starting_structure": "a calculated one from the Open Quantum Materials Database"}, "ground_state": {"method": "r²SCAN", "program": "dft", "energy_above_hull_meV_per_atom": 0, "magnetic_order": "antiferromagnetic"}, "notes_on_the_results": {"notes": ["Every transition is moved up by 0.95 eV, which makes the least direct gap 1.70 eV, as in HSE06. That is also its band gap, to within 0.02 eV.", "The transition across r²SCAN's least direct gap is weak: its Kane energy 2|p|²/m is 0.02 eV, as a mean over polarisations (0.04 across c and 0.00 along c). No transition at that point up to 3.0 eV higher has a mean Kane energy of 1 eV.", "Some polarisation reaches 1 per μm at 1.70 eV, and at 1.81 eV all of them do, a spread of 0.11 eV. By axis, it is first reached at 1.72 eV across c and 1.81 eV along c.", "Up to 9 eV, the mean ε₂, smoothed by 0.1 eV, has peaks of 4.7 at 2.1 eV, 0.85 at 4.2 eV and 7.0 at 5.7 eV.", "Light of 589 nm lies above the direct gap, so the index there is the real part of a complex one, which we haven't tested and which can change fast with the wavelength. The mean index doesn't rise from 656 nm to 486, where it is 3.06 and 1.73, so it has no Abbe number.", "Sunlight (AM1.5G) offers 22.7 mA/cm² above the band gap of 1.69 eV, of which a film 500 nm thick on a mirror, with no reflection at its front, absorbs 21.2. With only the radiative loss of a perfect absorber with that gap, a film's efficiency would be 27.1%. That is as uncertain as the absorption near the edge.", "The shift exceeds the gap that it corrects, so the strength of the absorption near the edge is uncertain. Where that absorption is strong, the index is uncertain too, even at long wavelengths. In a magnet one shift for all transitions is crude, and those within an ion's own shell, which colour many such crystals, are missing. Its magnetic order, with its orbitals, has less symmetry than the given structure, and so adds to any difference between polarisations. Domains, or warmth, would average that part out. With Np, spin–orbit coupling could lower the edge by anything from almost nothing to about 1.2 eV, and no value from this spectrum is corrected for that. If p, d or f levels of Np form a band edge, spin–orbit coupling mixes them, which can brighten a weak or forbidden transition, though not one that parity forbids, and can shrink the spread between polarisations. r²SCAN misplaces the f levels of Np, so the transitions from or to them are unreliable.", "The order of its spins splits polarisations that the given structure makes alike, so the spread of the onsets is unsure, and the birefringence may owe something to that order.", "The remaining notes are on the crystal's structure and ground state.", "In its magnetic order, a distortion strains the crystal by up to 0.4% and shifts atoms by up to 0.02 Å, which is averaged out in the structure that is given."]}, "run_times": {"this_property": ["HSE06 single point with band energies, 2 runs (24 atoms, 3×3×3 k-mesh, bands at 7 k-points, spin-polarised): 11 to 21 min each on 16 vCPUs (Intel Xeon).", "PBEsol+U single point, 2 runs (24 atoms, 8 k-points, spin-polarised): 13 to 59 s each on 4 vCPUs (Intel Xeon).", "PBEsol+U search for the lowest filling of the orbitals (24 atoms, 8 k-points, spin-polarised, light settings): 2.8 min on 4 vCPUs (Intel Xeon).", "r²SCAN single point with independent-particle optics, 2 runs (24 atoms, 128 k-points, spin-polarised): 81 s (1 k-point for the optics, 75 empty bands) and 26 min (114 empty bands, k·p interpolation between the k-points) on 16 vCPUs.", "Together these used 16 vCPU-hours."]}}